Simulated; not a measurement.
{"formula": "FeSn", "space_group": "Pmma", "property": "magnetocrystalline anisotropy and orbital moments", "method": {"name": "r²SCAN with spin–orbit coupling, in the projected form, by second variation, summed by tetrahedra, without the spins' canting", "program": "dft", "known_error": "On 20 ferromagnetic metals in our tests, given their measured structures and orders, it had the measured easy direction for 16 and the anisotropy constant within a factor of two for 10, but another order can reverse its sign. r²SCAN has no unique form for spins that can tilt. On 60 random magnets with small cells, in the DFT code but with smearing, older PAW data and coarser k-meshes, the spin–orbit part in its multicollinear form, which we trust less, differed from the projected form's by a median of 21%, and had the other sign for 6."}, "notes": ["The anisotropy field is 2K/M, the magnetic hardness is √(K/μ₀M²), and the bound on the energy product is for a coercivity as large as that field.", "The anisotropy is for 0 K, and includes the dipolar energy. We haven't tested the orbital moments against measurements.", "An element's sites are numbered as they come in the structure.", "The remaining notes are on the crystal's structure and ground state.", "r²SCAN puts the magnetic metals Cr, Fe and Co too low in energy beside many of their compounds, so one that has been made can seem unstable, most of all where that element is among its competing phases. r²SCAN puts grey tin, the reference for Sn, about 0.1 eV per atom too far below white tin, the metal (against the real difference in Mehl et al., arXiv:2010.07168). So a metal's formation energy can be about 0.1 eV too high for each Sn atom, as our fit to measured intermetallics also finds, with a wide scatter. That changes its energy above the hull only where elemental Sn is a competing phase.", "r²SCAN can give a metal moments that are too large, or that the real one lacks, and can choose the wrong order."], "caution": "The crystal's structure or ground state is in some doubt; see the notes after the results.", "structure": {"cell": {"a": 5.072, "b": 3.997, "c": 7.292}, "sites": [["Fe", "2a", 0, 0, 0], ["Fe", "2f", 0.25, 0.5, 0.1214], ["Sn", "2e", 0.25, 0, 0.3705], ["Sn", "2f", 0.25, 0.5, 0.7607]], "relaxed_in": "r²SCAN", "starting_structure": "a calculated one from the Open Quantum Materials Database"}, "values": {"anisotropy_constant_MJ_per_m3": 0.58, "anisotropy_energy_meV_per_magnetic_atom": 0.13, "easy_axis": "c", "hard_axis": "a", "direction_is_clear_of_the_k_point_error": true, "anisotropy_field_T": 1.8, "magnetic_hardness_parameter": 1.06, "bound_on_the_energy_product_kJ_per_m3": 128, "spin_magnetisation_T": 0.8, "orbital_moments_μB": {"spins along c": {"Fe1": 0.063, "Fe2": 0.069}, "spins along b": {"Fe1": 0.063, "Fe2": 0.074}}}, "ground_state": {"method": "r²SCAN", "program": "dft", "energy_above_hull_meV_per_atom": 151, "magnetic_order": "ferromagnetic"}, "notes_on_the_results": {"notes": ["Spin–orbit coupling is added to the collinear state by second variation. In r²SCAN the spin moments within atomic spheres are Fe1 2.86, Fe2 2.57, Sn1 −0.04, Sn2 −0.04 μB.", "The easiest direction is c. Spins along b cost 0.133 meV per magnetic atom more, and along a, the hardest, 0.143. The barrier between the first two is K = 0.58 MJ/m³, to within about 0.04 from the k-points and how they are summed.", "In meV per magnetic atom, the energy along b less that along c is made of +0.220 from spin–orbit coupling in second variation with smearing, +0.008 from removing the smearing and −0.094 from the dipolar fields between the atoms (without a sample's shape). Half the change in each element's spin–orbit energy is Fe +0.222, Sn −0.015. That splits what two elements cause together equally between them, and would add up to the first part if second order were exact.", "Orbital moments are means over a site's atoms, projected on orthogonalised (Löwdin) atomic orbitals, in second variation, and positive where parallel to the atom's spin.", "The dipolar part is summed over the spin density of the run without spin–orbit coupling. It leaves out each atom's field on itself, taking an atom to be all the points that lie nearest to it. With touching spheres as the atoms, it would be −0.092 meV per magnetic atom, in place of −0.094.", "In its projected form, r²SCAN sees the spin density only along the direction that is being tested, so a tilt of the spins away from that direction has no exchange field. Symmetry lets the spins cant when they lie along some of these directions. The projected form leaves out the energy of that canting, which can exceed the whole anisotropy, and reverse its sign.", "The finest k-mesh has 8,640 points. The directions' energies are summed on it by tetrahedra, which have no smearing but converge more slowly with the k-mesh. The density, the spin and orbital moments and the elements' shares have a Gaussian smearing of 0.1 eV. The PAW data and the cutoff, of 561 eV, are the defaults of the DFT code.", "The remaining notes are on the crystal's structure and ground state.", "Another structure of this formula, a measured one (COD 1523159) in space group P6/mmm, lies 83 meV per atom below the crystal."]}, "run_times": {"this_property": ["r²SCAN single point (8 atoms, 320 k-points, spin-polarised): 30 s on 4 vCPUs (Intel Xeon).", "NumPy and SciPy, dipolar sum over the spin density: 4 s on 4 vCPUs (Intel Xeon).", "r²SCAN single point with force-theorem magnetic anisotropy, continued from the converged state, 2 runs (8 atoms, 320 k-points, spin-polarised): 4.6 min (2,560-point k-mesh for the non-self-consistent bands) and 9.2 min (8,640-point k-mesh for the non-self-consistent bands) on 4 vCPUs (Intel Xeon).", "Together these used 58 vCPU-minutes."]}}